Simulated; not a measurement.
{"title": "Later ligand exchange, on β-Si₃N₄(0001) with 6.0 NH₂ and 6.0 NH per nm²: first MgCp₂ binds at N–H and loses Cp as CpH; and in this step the grafted group loses Cp as CpH to another N–H", "sort": "later ligand exchange", "process": "Steps of this sort occur in a precursor's half-cycle of atomic layer deposition. These molecules and this surface are one of many combinations that were calculated for comparison, and need not be a working process.", "equation": "N–H* + N–Mg(C₅H₅)* → (N)₂Mg* + CpH", "notation": "A star marks what is bound to the surface. The atoms before a grafted atom count the surface's hydrogens that its ligands have taken, and it may be bonded to more. Cp is cyclopentadienyl.", "surface": "β-Si₃N₄(0001) with 6.0 NH₂ and 6.0 NH per nm², carrying the product of N–H* + MgCp₂ → N–Mg(C₅H₅)* + CpH. Its Mg atom is bonded to one N and two NH₂ of the face's own", "molecules": ["MgCp₂, bis(cyclopentadienyl)magnesium", "CpH, cyclopentadiene"], "series": [{"series": "on several surfaces: first MgCp₂ binds at X–H and loses Cp as CpH; and in this step the grafted group loses Cp as CpH to another X–H", "what_changes": "the surface", "here": "β-Si₃N₄(0001) with 6.0 NH₂ and 6.0 NH per nm²"}, {"series": "on β-Si₃N₄(0001) with 6.0 NH₂ and 6.0 NH per nm²: MgCp₂ loses one Cp after another, the first as it arrives from the gas", "what_changes": "the number of ligands already lost", "here": 1}], "method": {"slab": "The slab was cut from the bulk crystal, with five atomic planes. Its lowest layers are held at the bulk's places, and their cut bonds are capped with H. Its top was annealed with the learned potential PET-MAD-S 1.6, and r²SCAN+rVV10 then chose among several forms. The cell has r²SCAN+rVV10's own lattice constants. The crystal's own narrow channels run straight through the slab, to its held back. For this record DFT relaxed all but the 60 held atoms of the slab's 169 (MgSi₄₅C₅H₄₉N₆₉), in a periodic cell of 13.16 by 13.16 Å at 120° (1.50 nm²) that is 25 Å high. Any DFT that went into making the slab beforehand, as for its lattice constants, was done in our DFT code, another plane-wave PAW code.", "dft": "Plane-wave PAW DFT in VASP 6.6.1, with a cutoff of 500 eV, the Γ point alone, Gaussian smearing of 0.01 eV and a dipole correction. Each gas is one molecule in a box, at the same cutoff. The PAW datasets are VASP's C_GW_new, H_GW, Mg, N_GW_new and Si, whose projectors are applied in real space on slabs. Structures were converged on r²SCAN+rVV10's own forces, to 0.03 eV/Å unless a doubt says otherwise, by our optimiser, in which a learned potential only chooses the next point. Each energy is then a single point from a fresh start, with its total moment held at a whole number. Where a closed shell on a slab had orbitals that polarise easily, or a narrow gap, a start with opposed moments was tried too, and a triplet if that won, if the gap was narrow or, in r²SCAN+rVV10, if one atom had filled and empty levels close together. A molecule with a small gap was tried at other total moments. Other methods began from r²SCAN+rVV10's moments, and on a slab kept an open shell's total. The lowest state is given, and that search can miss a lower one. The values in HSE06-D3(BJ), rev-vdW-DF2 and RPBE are such single points on r²SCAN+rVV10's structures, and not those methods' own minima or saddles. RPBE has no dispersion term, so can put a state that dispersion binds, as it does a large adsorbed molecule, far too high. Short launches in RPBE start each run, seed its spins, and print the charges of r²SCAN+rVV10's orbitals, which they then hold still. Their energies and forces, of which VASP can warn, aren't used.", "search": "Paths were searched with the potential PET-MAD (PET-MAD-S 1.6, learned from r²SCAN without spin), with D3(BJ) added. From 12 choices of reacting atoms it relaxed 199 poses with the bonds half made, tried to climb from 32 of them to saddles, and drove the bonds from 20 other starts, and found 38 paths, repeats included. The choices were of these sorts: at an NH₂ bonded to one Mg and one Si, with that group's own hydrogen; at an NH bonded to two Si, with that group's own hydrogen; at an NH₂ bonded to one Si, with that group's own hydrogen; at an NH₂ bonded to one Mg and one Si, with the proton of a neighbour, an NH bonded to two Si; at an NH bonded to two Si, with the proton of a neighbour, an NH₂ bonded to one Si. A second learned potential made 159 further searches for saddles. 6 of the lowest paths were then tried in DFT. The record gives one that runs downhill from the gas if there is one, and otherwise the lowest, preferring those without side reactions. Each saddle has a negative curvature in DFT, and was followed down on both sides. A lower path, or another reaction altogether, may exist.", "clusters": "A value “on a cluster” is the slab's in HSE06-D3(BJ), plus the named method's less HSE06-D3(BJ)'s on C5H20MgN6Si3, which is cut from each structure around the reacting atoms, with H on its 9 cut bonds. A gas is its own cluster. Those runs are PySCF's, all-electron and scalar-relativistic (X2C), with density fitting and no counterpoise correction. The functionals are in x2c-TZVPPall with added diffuse functions, and the VV10 and rVV10 terms are evaluated on densities that were converged without them. Whatever the cluster leaves out, such as most of a molecule's binding by dispersion, stays the hybrid's. As a test of the cut, the change from r²SCAN+rVV10 to HSE06-D3(BJ) in the barrier differs by 0.01 eV between cluster and slab, or 1% of that value. In six other cases, ωB97M-V's values on a cluster lay a mean 0.07 eV (6%) from its values on the whole slab in our DFT code, mostly binding more, and 0.19 eV (25%) for one adsorption.", "zero_point_terms": "They are harmonic, from the vibrations of 19 atoms at and around the reacting bonds, with all the others held. Each is for r²SCAN+rVV10's own states, and needn't suit a method whose value is between others. DFT's are from central differences of 0.03 Å, which soften the turning of an X–H, so that a free H₂'s or HF's reads up to about 200i cm⁻¹. "}, "known_errors": ["This sort of step missed our check against measurements. Against 4 measured apparent activation energies, of silanes with silica's OH and of water with Al–CH₃, with zero-point terms added, r²SCAN+rVV10 was off by 0.27 eV on average (31% of their mean size), and too low in 2. On the same structures the error was 0.26 eV (30%) in HSE06-D3(BJ), 0.28 eV (33%) in rev-vdW-DF2, 0.48 eV (56%) in RPBE. Of 5 differences over 0.3 eV between those cases, r²SCAN+rVV10 had the right sign in 3, and was off by 0.45 eV (55%) on average. One reference was measured in supercritical CO₂, and one is our slope through two measured rates. No barrier of a metal precursor, or on a nitride, was checked. As a rough test of energies, one molecule's ligand exchanges in r²SCAN+rVV10 released this share of a whole cycle's measured heat, which includes the film's condensation: 72% for Al₂O₃. These checks, and any counts of repeated searches, are from calculations in our DFT code, another code. On our DFT code's structures for 81 cases, VASP's barriers and energies differed from that code's by a mean 0.016 eV in r²SCAN+rVV10 (1.4% of their mean size), by 0.009 eV or less in HSE06-D3(BJ) and RPBE (under 1%), and by 0.031 eV in rev-vdW-DF2 (3%). In the 38 quickest of 64 cases that were repeated whole, r²SCAN+rVV10's values differed by a median 0.013 eV (1%). But three of those searches ended with another path or site, and had values up to fourfold, or 1.5 eV, apart.", "In 97 random steps of this kind, searched with one potential, a second search with twice the tries found a path more than 0.1 eV lower, or one with no barrier, in 16, where barriers averaged 0.9 eV. Three slower ones hadn't ended, and neither search can find a mechanism that wasn't among its routes.", "In our DFT code, a finer k-mesh moved barriers and reaction energies by under 0.01 eV on average (under 1%), and by 0.17 eV at most.", "Energies are electronic ones, extrapolated to no smearing, with no zero-point, thermal or entropy terms and no spin–orbit coupling. They hold for this slab and coverage, and the slab's size wasn't varied for this case."], "reacting_bonds": {"site_and_mechanism": "at an NH₂ bonded to one Mg and one Si, with that group's own hydrogen", "bonds_to_form": ["H155–C160"], "bonds_to_break": ["N152–H155"], "bonds_free_to_break_or_stay": ["Mg159–C160", "Mg159–C161", "Mg159–C162", "Mg159–C163", "Mg159–C164"]}, "outcome": "One saddle was found on the path. The path's largest rise is from the surface before the step to the products apart.", "values": [{"quantity": "barrier", "definition": "The energy of the saddle less that of the surface before the step.", "eV": {"r²SCAN+rVV10": 1.52, "HSE06-D3(BJ)": 1.61, "rev-vdW-DF2": 1.39, "RPBE": 1.27, "ωB97M-V on a cluster": 1.67}, "agreement": "The slab's 3 methods with dispersion span 0.22 eV, or 14% of r²SCAN+rVV10's value.", "zero_point_term_to_add_eV": {"r²SCAN+rVV10": -0.11}}, {"quantity": "reverse barrier", "definition": "The energy of the saddle less that of the path's end.", "eV": {"r²SCAN+rVV10": 0.26, "HSE06-D3(BJ)": 0.3, "rev-vdW-DF2": 0.28, "RPBE": 0.42, "ωB97M-V on a cluster": 0.44}, "agreement": "The slab's 3 methods with dispersion span 0.04 eV, or 15% of r²SCAN+rVV10's value.", "zero_point_term_to_add_eV": {"r²SCAN+rVV10": -0.07}}, {"quantity": "largest rise", "definition": "Each method's own largest rise from one state to a later one, between the reactants and the products, among the states that it calculated. In r²SCAN+rVV10 it's from the surface before the step to the products apart.", "eV": {"r²SCAN+rVV10": 1.9, "HSE06-D3(BJ)": 1.94, "rev-vdW-DF2": 1.63, "RPBE": 1.27, "ωB97M-V on a cluster": 1.85}, "agreement": "The slab's 3 methods with dispersion span 0.31 eV, or 16% of r²SCAN+rVV10's value.", "zero_point_term_to_add_eV": {"r²SCAN+rVV10": -0.06}}, {"quantity": "reaction energy", "definition": "The energy of the products apart less that of the surface before the step. It's negative where the step releases energy. The surface after was relaxed from this path's end, and may not be in its lowest form.", "eV": {"r²SCAN+rVV10": 1.9, "HSE06-D3(BJ)": 1.94, "rev-vdW-DF2": 1.63, "RPBE": 0.84, "ωB97M-V on a cluster": 1.85}, "agreement": "The slab's 3 methods with dispersion agree on the sign, and span 0.31 eV, or 16% of r²SCAN+rVV10's value. RPBE, without dispersion, has the same sign as r²SCAN+rVV10.", "zero_point_term_to_add_eV": {"r²SCAN+rVV10": -0.06}}, {"quantity": "reaction energy before anything leaves", "definition": "The energy of the path's end less that of the surface before the step.", "eV": {"r²SCAN+rVV10": 1.26, "HSE06-D3(BJ)": 1.31, "rev-vdW-DF2": 1.11, "RPBE": 0.85, "ωB97M-V on a cluster": 1.23}, "agreement": "The slab's 3 methods with dispersion agree on the sign, and span 0.20 eV, or 16% of r²SCAN+rVV10's value. RPBE, without dispersion, has the same sign as r²SCAN+rVV10.", "zero_point_term_to_add_eV": {"r²SCAN+rVV10": -0.04}}, {"quantity": "desorption energy of what leaves", "definition": "The energy of the products apart less that of the path's end. It includes the surface's relaxation afterwards, and no barrier to it was searched for.", "eV": {"r²SCAN+rVV10": 0.64, "HSE06-D3(BJ)": 0.63, "rev-vdW-DF2": 0.52, "RPBE": -0.01, "ωB97M-V on a cluster": 0.61}, "agreement": "The slab's 3 methods with dispersion agree on the sign, and span 0.12 eV, or 19% of r²SCAN+rVV10's value.", "zero_point_term_to_add_eV": {"r²SCAN+rVV10": -0.02}}], "rate_constants": {"about": "log₁₀ of rates in s⁻¹ over one saddle at one site, by harmonic transition-state theory. Each takes its method's energies, and r²SCAN+rVV10's quantum vibrations of the atoms that the zero-point terms cover, with those under 50 cm⁻¹ raised to that. The spread is that of the methods with dispersion. It isn't the whole error, since tunnelling, other paths, anharmonic motion and the other atoms' entropy are left out. None is given where a barrier is too low for the theory, or from a molecule that the method binds by under 3kT. They haven't been checked against measurements, and aren't rates of growth or etching.", "tables": [{"of": "From the surface before the step over the saddle. The products lie above this saddle, so the whole step can be far slower.", "rates": [{"celsius": 100, "log10_per_second": {"r²SCAN+rVV10": -6.3, "HSE06-D3(BJ)": -7.5, "rev-vdW-DF2": -4.5, "RPBE": -2.9, "ωB97M-V on a cluster": -8.3}, "spread_in_decades": 3.8}, {"celsius": 200, "log10_per_second": {"r²SCAN+rVV10": -2.2, "HSE06-D3(BJ)": -3.1, "rev-vdW-DF2": -0.8, "RPBE": 0.5, "ωB97M-V on a cluster": -3.8}, "spread_in_decades": 3.0}, {"celsius": 300, "log10_per_second": {"r²SCAN+rVV10": 0.4, "HSE06-D3(BJ)": -0.3, "rev-vdW-DF2": 1.6, "RPBE": 2.7, "ωB97M-V on a cluster": -0.9}, "spread_in_decades": 2.5}, {"celsius": 400, "log10_per_second": {"r²SCAN+rVV10": 2.3, "HSE06-D3(BJ)": 1.7, "rev-vdW-DF2": 3.3, "RPBE": 4.2, "ωB97M-V on a cluster": 1.2}, "spread_in_decades": 2.1}]}, {"of": "Backwards from the path's end over the saddle. The molecule can desorb instead, so this doesn't rank gases by how readily they react.", "rates": [{"celsius": 100, "log10_per_second": {"r²SCAN+rVV10": 9.6, "HSE06-D3(BJ)": 9.1, "rev-vdW-DF2": 9.3, "RPBE": null, "ωB97M-V on a cluster": 7.2}, "spread_in_decades": 2.4}, {"celsius": 200, "log10_per_second": {"r²SCAN+rVV10": 10.1, "HSE06-D3(BJ)": 9.7, "rev-vdW-DF2": 9.9, "RPBE": null, "ωB97M-V on a cluster": 8.2}, "spread_in_decades": 1.9}, {"celsius": 300, "log10_per_second": {"r²SCAN+rVV10": 10.5, "HSE06-D3(BJ)": 10.1, "rev-vdW-DF2": 10.3, "RPBE": null, "ωB97M-V on a cluster": 8.9}, "spread_in_decades": 1.6}, {"celsius": 400, "log10_per_second": {"r²SCAN+rVV10": 10.7, "HSE06-D3(BJ)": 10.4, "rev-vdW-DF2": 10.6, "RPBE": null, "ωB97M-V on a cluster": 9.4}, "spread_in_decades": 1.3}]}]}, "notes": ["A separate search over sites and conformers found no product of this equation alone that lies more than 0.05 eV below this path's.", "HSE06-D3(BJ)'s exact exchange is on VASP's coarser grid (PRECFOCK = Fast). "], "states": {"about": "All of these are r²SCAN+rVV10's, unless a key names another method. An atom's number is its place in the cell, and a bonded neighbour is any atom within about 1.3 times the sum of the covalent radii, which at a saddle can be a mere contact. Energies count from the surface before the step, with any arriving gas far away. An imaginary wavenumber is from DFT's curvature along a direction that the optimiser's model gave, so its size is roughly a lower limit. Stiff vibrations are the harmonic ones above 1300 cm⁻¹, of the atoms around the reacting bonds alone. A slab's gap and edges are those of the whole thin slab at its k-points, surface states and underside included, so they aren't the material's own. Where a molecule has no bound empty level, its LUMO is a state of its box. The dipole is the whole cell's, and is positive where its positive end is on top. Bader's charges are from VASP's smooth valence density, in basins that critic2 found, and in tests lay up to 0.23 e from those of our DFT code (about 6% of Si's, and 10% of H's). Bader's charges are left out where their basins were doubtful, and on a slab with covalent bonds between like atoms, where their signs can mislead. Hirshfeld's are on another scale, and are usually several times smaller. ", "in_order": [{"state": "the surface before the step", "is": "a minimum", "energy_eV": 0.0, "lengths_Å": {"H155–C160": 2.32, "N152–H155": 1.02, "Mg159–C160": 3.52, "Mg159–C161": 3.14, "Mg159–C162": 2.37, "Mg159–C163": 2.33, "Mg159–C164": 3.1}, "bonded_neighbours_Å": {"N152": "H158 1.02, H155 1.02, Si93 1.77, Mg159 2.22", "H155": "N152 1.02", "Mg159": "N101 1.99, N152 2.22, N133 2.27, C163 2.33, C162 2.37", "C160": "H165 1.08, C164 1.40, C161 1.41", "C161": "H166 1.08, C160 1.41, C162 1.41", "C162": "H167 1.09, C161 1.41, C163 1.44, Mg159 2.37", "C163": "H168 1.09, C164 1.41, C162 1.44, Mg159 2.33", "C164": "H169 1.08, C160 1.40, C163 1.41"}, "hirshfeld_charges_e": {"N152": -0.26, "H155": 0.09, "Mg159": 0.47, "C160": -0.1, "C161": -0.09, "C162": -0.12, "C163": -0.12, "C164": -0.1}, "gap_eV": {"r²SCAN+rVV10": 3.88, "HSE06-D3(BJ)": 4.27}, "band_edges_from_the_vacuum_eV": {"r²SCAN+rVV10": {"highest_filled": -5.0, "lowest_empty": -1.12}, "HSE06-D3(BJ)": {"highest_filled": -5.45, "lowest_empty": -1.18}}, "dipole_e_Å": 0.13}, {"state": "the path's start", "is": "a minimum", "energy_eV": 0.0, "lengths_Å": {"H155–C160": 2.32, "N152–H155": 1.02, "Mg159–C160": 3.53, "Mg159–C161": 3.16, "Mg159–C162": 2.37, "Mg159–C163": 2.33, "Mg159–C164": 3.11}}, {"state": "the saddle", "is": "a saddle", "energy_eV": 1.52, "lengths_Å": {"H155–C160": 1.2, "N152–H155": 1.7, "Mg159–C160": 3.29, "Mg159–C161": 2.82, "Mg159–C162": 2.52, "Mg159–C163": 2.96, "Mg159–C164": 3.43}, "angles_deg": {"N152–H155–C160": 153, "Mg159–C160–H155": 53}, "imaginary_wavenumber_per_cm": 228, "bonded_neighbours_Å": {"N152": "H158 1.02, Si93 1.73, Mg159 2.07", "H155": "C160 1.20", "Mg159": "N101 1.95, N152 2.07, N142 2.37, N133 2.56, C162 2.52, Si89 2.74", "C160": "H165 1.09, H155 1.20, C164 1.47, C161 1.47", "C161": "H166 1.08, C162 1.37, C160 1.47", "C162": "H167 1.09, C161 1.37, C163 1.45, Mg159 2.52", "C163": "H168 1.08, C164 1.36, C162 1.45", "C164": "H169 1.08, C163 1.36, C160 1.47"}, "hirshfeld_charges_e": {"N152": -0.37, "H155": 0.05, "Mg159": 0.47, "C160": -0.09, "C161": -0.04, "C162": -0.07, "C163": -0.07, "C164": -0.04}, "gap_eV": {"r²SCAN+rVV10": 2.81, "HSE06-D3(BJ)": 3.7}, "dipole_e_Å": 0.82, "other_bonds_since_the_reactants": "N142–Mg159 formed"}, {"state": "the path's end", "is": "a minimum", "energy_eV": 1.26, "lengths_Å": {"H155–C160": 1.1, "N152–H155": 2.9, "Mg159–C160": 3.24, "Mg159–C161": 2.6, "Mg159–C162": 3.02, "Mg159–C163": 3.79, "Mg159–C164": 3.91}, "bonded_neighbours_Å": {"N152": "H158 1.02, Si93 1.72, Mg159 2.02", "H155": "C160 1.10", "Mg159": "N101 1.94, N152 2.02, N142 2.37, N133 2.50, C161 2.60, Si89 2.73", "C160": "H165 1.10, H155 1.10, C164 1.49, C161 1.50", "C161": "H166 1.08, C162 1.36, C160 1.50, Mg159 2.60", "C162": "H167 1.08, C161 1.36, C163 1.46", "C163": "H168 1.08, C164 1.35, C162 1.46", "C164": "H169 1.08, C163 1.35, C160 1.49"}, "hirshfeld_charges_e": {"N152": -0.42, "H155": 0.06, "Mg159": 0.46, "C160": -0.06, "C161": -0.04, "C162": -0.03, "C163": -0.05, "C164": -0.03}, "gap_eV": {"r²SCAN+rVV10": 1.86, "HSE06-D3(BJ)": 2.84}, "dipole_e_Å": 1.18, "other_bonds_since_the_reactants": "N142–Mg159 formed"}, {"state": "the surface after the step", "is": "a minimum", "stiff_vibrations_per_cm": [1549, 3356, 3463, 3470], "bonded_neighbours_Å": {"N152": "H158 1.02, Si93 1.73, Mg159 2.00", "Mg159": "N101 1.91, N152 2.00, N142 2.34, N133 2.46, Si89 2.71"}, "bader_charges_e": {"N152": -1.9, "Mg159": 1.65}, "hirshfeld_charges_e": {"N152": -0.43, "Mg159": 0.55}, "gap_eV": {"r²SCAN+rVV10": 3.12, "HSE06-D3(BJ)": 3.63}, "band_edges_from_the_vacuum_eV": {"r²SCAN+rVV10": {"highest_filled": -3.92, "lowest_empty": -0.8}, "HSE06-D3(BJ)": {"highest_filled": -4.53, "lowest_empty": -0.9}}, "dipole_e_Å": 1.02, "other_bonds_since_the_reactants": "N142–Mg159 formed"}, {"state": "the leaving gas", "is": "a molecule of C₅H₆", "lengths_Å": {"H155–C160": 1.1}, "bonded_neighbours_Å": {"H155": "C160 1.10", "C160": "H155 1.10, H165 1.10, C161 1.49, C164 1.50", "C161": "H166 1.08, C162 1.35, C160 1.49", "C162": "H167 1.08, C161 1.35, C163 1.46", "C163": "H168 1.08, C164 1.35, C162 1.46", "C164": "H169 1.08, C163 1.35, C160 1.50"}, "hirshfeld_charges_e": {"H155": 0.06, "C160": -0.07, "C161": -0.05, "C162": -0.06, "C163": -0.06, "C164": -0.05}, "homo_lumo_gap_eV": {"r²SCAN+rVV10": 4.14, "HSE06-D3(BJ)": 4.99}}]}, "structures": {"about": "Positions in Å of the reacting groups and the atoms that hold them, with the vacuum along +z. The slab is periodic in its plane, so two bonded atoms may be printed a cell apart. The minima and saddles are r²SCAN+rVV10's.", "the path's start": "Si89 3.93 11.60 13.01; Si93 7.71 8.94 12.99; N101 4.57 10.07 12.94; N133 2.18 8.93 14.40; N142 4.33 12.54 14.41; N152 6.66 8.98 14.41; H155 7.06 8.49 15.22; H158 6.56 9.95 14.70; Mg159 4.45 8.85 14.51; C160 6.34 8.04 17.38; C161 5.60 9.24 17.42; C162 4.33 8.99 16.87; C163 4.29 7.61 16.48; C164 5.54 7.05 16.80; H165 7.36 7.92 17.73; H166 5.94 10.19 17.82; H167 3.48 9.66 16.93; H168 3.40 7.06 16.18; H169 5.83 6.01 16.65", "the saddle": "Si89 3.90 11.55 12.94; Si93 7.66 8.99 13.07; N101 4.44 10.01 12.82; N133 2.23 9.05 14.48; N142 4.53 11.97 14.56; N152 6.70 9.09 14.51; H155 6.70 8.23 15.97; H158 7.21 9.75 15.09; Mg159 4.71 9.62 14.71; C160 6.33 8.04 17.11; C161 5.61 9.29 17.36; C162 4.27 9.07 17.14; C163 4.07 7.66 16.84; C164 5.28 7.03 16.90; H165 7.22 7.80 17.68; H166 6.07 10.24 17.61; H167 3.48 9.81 17.22; H168 3.12 7.20 16.61; H169 5.47 5.99 16.71", "the path's end": "Si89 3.90 11.58 12.93; Si93 7.62 8.97 13.09; N101 4.47 10.04 12.80; N133 2.28 9.05 14.48; N142 4.52 11.98 14.56; N152 6.58 8.90 14.45; H155 5.01 7.06 16.06; H158 7.11 8.45 15.20; Mg159 4.71 9.63 14.67; C160 4.78 7.45 17.07; C161 4.94 8.93 17.17; C162 3.74 9.47 17.52; C163 2.76 8.40 17.69; C164 3.36 7.22 17.44; H165 5.48 6.92 17.74; H166 5.88 9.46 17.05; H167 3.54 10.52 17.69; H168 1.72 8.55 17.96; H169 2.89 6.24 17.45"}, "run_times": ["search for the lowest product with the learned potential PET-MAD and D3(BJ), 2 runs (169 to 180 atoms): 661 to 1,100 s each on 16 vCPUs (AMD EPYC).", "first guesses at the step's saddles with the learned potential PET-MAD and D3(BJ), 2 runs (169 to 180 atoms): 699 to 1,270 s each on 16 vCPUs (AMD EPYC).", "relaxations with a learned potential, and not DFT, 2 runs (158 to 169 atoms): 19 to 62 s each on one shared H100.", "checks of the proposed structures with the learned potential PET-MAD and D3(BJ), 3 runs (169 to 180 atoms): 78 to 372 s each on 8 vCPUs (AMD EPYC, Intel Xeon).", "search for the step's paths with the learned potential PET-MAD and D3(BJ) (169 atoms): 6,521 s on 16 vCPUs (AMD EPYC).", "searches for saddles and their ends with a learned potential, and not DFT, 3 runs (169 atoms): 28 to 173 s each on one shared H100.", "single points of a molecule or a capped cluster in HSE06-D3(BJ), ωB97M-V, r²SCAN+rVV10, in a triple-zeta basis, in PySCF, 3 runs (35 atoms): 297 to 319 s each on 16 vCPUs (AMD EPYC, Intel Xeon).", "single points of a molecule or a capped cluster in HSE06-D3(BJ), ωB97M-V, r²SCAN+rVV10, in a triple-zeta basis, in PySCF, 2 runs (11 to 24 atoms): 70 to 186 s each on 8 vCPUs (AMD EPYC, Intel Xeon)."]}